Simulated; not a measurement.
{"formula": "Sc4Pt3Ag", "space_group": "R-3m", "property": "Bader charges", "method": {"name": "r²SCAN, with Bader's analysis of the density", "program": "our DFT code", "known_error": "In our tests on over 100 crystals, our DFT code's and VASP's mean charges of an element differed by 0.01 e in the median, and by about 0.3 e at most, in perchlorates, where our DFT code's match a calculation with all the electrons."}, "notes": ["Sites are numbered by element in the order of the structure's list, and are given only where an element's atoms differ by 0.05 e or more.", "A Bader charge is not an oxidation state: in a salt it's usually smaller, and in an alloy it also counts how the atoms share the space.", "Our own script averages the atoms' charges, and gives any maximum of the density on a bond between two like atoms of a non-metal or metalloid to those atoms.", "Electrons between the atoms, as in an electride, count as an atom's unless the density has a maximum there.", "The values leave out spin–orbit coupling."], "structure": {"cell": {"a": 4.679, "c": 22.976}, "sites": [["Sc", "6c", 0, 0, 0.1222], ["Sc", "6c", 0, 0, 0.3722], ["Pt", "3a", 0, 0, 0], ["Pt", "6c", 0, 0, 0.2472], ["Ag", "3b", 0, 0, 0.5]], "relaxed_in": "r²SCAN", "starting_structure": "a calculated one from the Alexandria database"}, "values": {"mean_charges_e": {"Sc": 1.66, "Pt": -1.9, "Ag": -0.94}, "charges_of_unlike_sites_e": {"Pt1": -1.83, "Pt2": -1.93}, "mean_basin_volumes_Å3": {"Sc": 10.5, "Pt": 27.1, "Ag": 22.2}}, "ground_state": {"method": "r²SCAN", "program": "our DFT code", "energy_above_hull_meV_per_atom": 5, "magnetic_order": "none"}, "run_times": {"this_property": ["Our DFT code, r²SCAN single point with Bader charges (8 atoms, 784 k-points): 23 s on 4 vCPUs (AMD EPYC)."]}}